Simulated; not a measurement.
{"formula": "C17H17ClN2O3", "space_group": "P-1", "property": "point defect", "of": {"defect": "F on O's site", "site": ["O", "2i", 0.2137, 0.9141, 0.3545]}, "method": {"name": "r²SCAN+rVV10 supercell at one k-point, searched from several starting structures in PBEsol, relaxed in VASP, given its energies by single points in our DFT code, corrected for its size, and set against HSE06's band edges", "program": "VASP 6.6.1 for the supercells' structures, with our DFT code for their energies, our DFT code for the band edges and the permittivity, and pydefect 0.10.1 for the correction", "known_error": "Twenty donors' levels were 0.15 eV from measured ones on average, but the seven deeper than 0.1 eV were 0.4 off and the worst 1.4; formation energies were 0.5 eV off for Schottky and Frenkel pairs, nearly all in halides, and a like calculation of neutral oxygen vacancies was 0.8 eV off. All those tests but the oxygen vacancies' had VASP's energies for the supercells, and not our DFT code's. The cells weren't relaxed again in our DFT code, which would usually change the energies only slightly."}, "notes": ["Charges from +1 to −1 were calculated, in a supercell of 160 atoms whose images lie 10.7 Å apart. There, at one mean-value k-point, away from Γ, VASP relaxed 13 defect structures with PBEsol, and then, with r²SCAN+rVV10, the best at each charge that the defect held. A relaxation stops, often at its first step in the second functional, once it is predicted to gain under 4 meV more in the first or 8 meV in the second, and that gain is counted. One that runs out of steps may have up to 50 meV left. The size correction (after Kumagai and Oba) uses a static permittivity of 3.1 to 3.6 by axis. Of three sites it is on the one that is lowest at a charge of +1, by 0.87 and 1.95 eV in PBEsol. Its other charges were started only there, and on another site its levels may differ.", "The remaining notes are on the crystal's structure and ground state.", "In a crystal of molecules, the gap in r²SCAN+rVV10 was typically 35 to 45% narrower than by G₀W₀ in our tests."], "caution": "Some of these results are doubtful; see the notes after them.", "values": {"host_band_gap_eV": 3.48, "stable_charges": [1, 0, -1], "transition_levels": [{"charges": "+1/0", "above_valence_band_eV": 1.07, "below_conduction_band_eV": 2.41}, {"charges": "0/-1", "above_valence_band_eV": null, "below_conduction_band_eV": null}], "formation_energy_with_fermi_level_at_valence_band_top_eV": {"+1": 1.29, "0": 2.36, "-1": 4.62}, "formation_energy_with_fermi_level_in_mid_gap_eV": 2.36, "growth_for_these_energies": {"chemical_potentials_from_elements_at_0_K_eV": {"F": -3.9, "O": -2.56}, "in_equilibrium_with": ["the phases into which the crystal would decompose, in its place", "elemental C", "solid CH₄ from the Materials Project", "solid H₂O from the Materials Project", "solid NH₃·H₂O", "solid NH₄F from the Materials Project"]}, "unpaired_electrons": {"+1": 0, "0": 1, "-1": 0}}, "structure": {"cell": {"a": 8.297, "b": 9.509, "c": 11.107, "alpha": 112.41, "beta": 97.36, "gamma": 106.4}, "sites": [["C", "2i", 0.0124, 0.4633, 0.2704], ["C", "2i", 0.1009, 0.9589, 0.3169], ["C", "2i", 0.0781, 0.1029, 0.6707], ["C", "2i", 0.1038, 0.5289, 0.8399], ["C", "2i", 0.1259, 0.2681, 0.6715], ["C", "2i", 0.1493, 0.6498, 0.9719], ["C", "2i", 0.1649, 0.3999, 0.8151], ["C", "2i", 0.1788, 0.8751, 0.6742], ["C", "2i", 0.1951, 0.0293, 0.665], ["C", "2i", 0.2527, 0.6448, 0.0776], ["C", "2i", 0.3127, 0.2299, 0.1803], ["C", "2i", 0.3006, 0.1063, 0.235], ["C", "2i", 0.2668, 0.3942, 0.922], ["C", "2i", 0.2786, 0.2976, 0.611], ["C", "2i", 0.311, 0.5158, 0.0527], ["C", "2i", 0.307, 0.4174, 0.5648], ["C", "2i", 0.3934, 0.2189, 0.6141], ["H", "2i", 0.0132, 0.2681, 0.6091], ["H", "2i", 0.0404, 0.3517, 0.2312], ["H", "2i", 0.0449, 0.533, 0.6456], ["H", "2i", 0.045, 0.8035, 0.661], ["H", "2i", 0.1001, 0.7486, 0.9914], ["H", "2i", 0.1368, 0.5654, 0.3114], ["H", "2i", 0.2083, 0.1826, 0.0887], ["H", "2i", 0.2378, 0.8042, 0.604], ["H", "2i", 0.3079, 0.3419, 0.2556], ["H", "2i", 0.2855, 0.7403, 0.179], ["H", "2i", 0.3148, 0.9961, 0.1647], ["H", "2i", 0.3139, 0.2943, 0.9033], ["H", "2i", 0.3976, 0.155, 0.3307], ["H", "2i", 0.4372, 0.2593, 0.155], ["H", "2i", 0.3915, 0.5101, 0.1343], ["H", "2i", 0.3867, 0.8263, 0.4136], ["H", "2i", 0.4094, 0.666, 0.4484], ["O", "2i", 0.1271, 0.0579, 0.2573], ["O", "2i", 0.2137, 0.9141, 0.3545], ["O", "2i", 0.3586, 0.0965, 0.6526], ["N", "2i", 0.3212, 0.5173, 0.5265], ["N", "2i", 0.4555, 0.755, 0.4183], ["Cl", "2i", 0.3004, 0.9232, 0.8412]], "relaxed_in": "r²SCAN+rVV10", "starting_structure": "a measured one from the Crystallography Open Database"}, "ground_state": {"method": "r²SCAN+rVV10", "program": "our DFT code", "energy_above_hull_meV_per_atom": 246, "magnetic_order": "none"}, "notes_on_the_results": {"notes": ["Aligned by the mean electrostatic potential, HSE06's valence-band top lies 0.40 eV below r²SCAN+rVV10's, and its conduction-band bottom 0.44 eV above r²SCAN+rVV10's, whose gap is 2.64 eV with the supercell's settings. Unless it is said below, a deep level stays put while those edges move, so its depth changes by that edge's shift.", "The formation energies and levels are from single points in our DFT code with r²SCAN+rVV10, at the same k-point, on the structures that VASP relaxed: the perfect cell's and the defect's at charges of +1, 0 and −1. The elements' energies are our DFT code's too, as the chemical potentials are. The structures, the spins, the orbitals that decide which states count and the relaxation that follows a capture are VASP's. So are r²SCAN's own gap and band edges above.", "At a charge of +1, it has 1 C at 1.33 Å, where O had 1 C at 1.22 Å, and lies 0.3 Å off the site. At a charge of 0, with one unpaired electron and 58% of the atoms' spin on two C, it has 1 C at 1.37 Å, where O had 1 C at 1.22 Å, and lies 0.3 Å off the site. At a charge of −1, it has 1 C at 1.37 Å, where O had 1 C at 1.22 Å, and lies 0.4 Å off the site, and one Cl atom has moved 1.1 Å away from the defect's site.", "By these energies the crystal can't form from Cl₂, H₂, N₂ and O₂ at 1000 K and 1 bar (−1.20 eV for Cl, −0.71 eV for H, −1.03 eV for N and −1.10 eV for O), so, of the growths that its competing phases allow, the one that needs the least of those gases is taken, whether or not it is the best. These energies put the crystal 246 meV per atom above its competing phases of other formulas, so it is taken as level with them, which narrows the chemical potentials' range or fixes them.", "Where this defect's charge is −1, an atom has left its site, or a carrier lies some way off, so the defect has no clear centre. The size correction's point charge is then put at whichever of several places, among the defect's parts, makes the correction largest. One point charge describes so extended a defect only roughly, so that energy and its levels are less sure.", "No growth is in equilibrium with so unstable a crystal. Its own atoms' chemical potentials are on average 0.25 eV higher than those that are used, and one element's may be many times that, which would shift the formation energies, but not the levels.", "Only the nearest neighbours are listed, so longer bonds may be left out. HSE06 often makes so wide a gap too narrow, by a few tenths of an eV or, in the widest, by over 2 eV, so levels may lie further from one edge or both than is given, and one just inside the true gap may be missed. The edges' error also passes into the formation energies of charged states, and of those with a shallow or localised carrier.", "At one or more charges, the potentials at the distant atoms, on which the correction for the supercell's size is aligned, disagree among themselves. So that correction is unusually uncertain there, and the values that it's likeliest to spoil aren't given.", "The remaining notes are on the crystal's structure and ground state.", "The crystal's relaxation moved far from the starting structure.", "Its volume ends 8% smaller than in the measured structure from which it began. The calculation leaves out thermal and zero-point expansion."]}, "run_times": {"this_property": ["Our DFT code, r²SCAN single point, 2 runs (80 atoms): 20 s (60 k-points) and 29 s (12 k-points) on 16 vCPUs.", "Our DFT code, r²SCAN single point with band energies, 3 runs (80 atoms): from 35 s (12 k-points, bands at 81 k-points) to 62 s (12 k-points, bands at 70 k-points) on 16 vCPUs, summing to 2.5 min.", "Our DFT code, HSE06 single point with band energies (80 atoms, 12 k-points, bands at 4 k-points): 6.3 min on 32 vCPUs (Intel Xeon).", "Our DFT code, r²SCAN DFPT Γ-point phonons, permittivity and Born charges with their ground state (80 atoms, 36 k-points, further k-points of its own for the field's response): 36 min on 16 vCPUs (Intel Xeon).", "pydefect, finite-size charge corrections, 13 runs: 2 to 4 s each on 4 vCPUs (AMD EPYC), summing to 33 s.", "Our DFT code, r²SCAN+rVV10 single point, 4 runs (160 atoms, 1 k-point): from 60 s (charged cell) to 2.3 min (spin-polarised) on 4 vCPUs (Intel Xeon), summing to 6.2 min.", "Our DFT code, r²SCAN+rVV10 single point with band energies (80 atoms, 36 k-points, bands at 4 k-points): 43 s on 16 vCPUs (Intel Xeon).", "Its runs, timed or not, include those on the perfect crystal, and any on an element, but not those behind its hull of competing phases."]}}